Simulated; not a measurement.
{"formula": "Nb2Au", "space_group": "P4/nmm", "property": "optical response and colour of a metal", "method": {"name": "r²SCAN", "program": "dft", "known_error": "In our tests on 21 metals, its reflectance near 633 nm missed the measured one by 4 percentage points in the median, but by 19 to 28 in copper, TiN and AuAl₂, and in an earlier test by 38 in VN."}, "notes": ["The spectrum is that of independent particles, without local fields or spin–orbit coupling. The free electrons' damping isn't calculated, but taken as 0.1 eV. The transitions between bands are smeared by 0.1 eV, and their lifetimes, which would smooth peaks and dips, are left out.", "A reflectance is a flat surface's at normal incidence, and the colour is that of its mirror reflection in daylight. They and ε are means over polarisations. The film is free-standing and has that mean ε, and the sunlight is AM1.5G. The sphere is far smaller than the wavelength, and a value for a range is a mean over photon energy.", "r²SCAN puts the filled d bands of Au too high, so any transitions from them begin too low, in a true metal by some tenths of an eV.", "The lowest plasmon is taken as the first energy at which ε₁ rises through zero with an ε₂ under 2, or under 5 if that zero is sharp. The strongest peak of energy loss can lie far higher. Over 8 eV ε₁ often grazes zero, so the plasmon can be many eV wide, and another zero could have counted. Its energy hasn't been tested against measurement."], "values": {"unscreened_plasma_energy_of_free_electrons_eV": 4.59, "least_unscreened_plasma_energy_over_polarisations_eV": 4.54, "polarisation_of_plasmon_and_onset": "none, as they are those of the mean ε", "lowest_plasmon_eV": 11.63, "interband_onset_eV": null, "reflectance_percent": {"450 nm": 56, "550 nm": 56, "633 nm": 60, "650 nm": 61}, "permittivity_at_633_nm": {"ε1": 0.11, "ε2": 31}, "interband_ε2": {"0.5 eV": 48, "0.75 eV": 42, "1 eV": 34, "1.25 eV": 29, "1.5 eV": 27, "2 eV": 29, "3 eV": 20, "5 eV": 13}, "colour_CIELAB": {"L*": 80, "a*": 3, "b*": 1, "C*": 3}, "sunlight_absorbed_by_an_opaque_piece_percent": 41, "daylight_through_a_10_nm_film_percent": 17, "width_of_hyperbolic_range_eV": 0.0, "absorption_of_a_small_sphere_in_water_um2_per_um3": {"400 to 700 nm": 11, "700 to 1350 nm": 4.2}, "mean_interband_ε2_from_800_to_2500_nm": 35}, "structure": {"origin_choice": 2, "cell": {"a": 3.375, "c": 9.38}, "sites": [["Nb", "2c", 0.25, 0.25, 0.0845], ["Nb", "2c", 0.25, 0.25, 0.7434], ["Au", "2c", 0.25, 0.25, 0.4159]], "relaxed_in": "r²SCAN", "starting_structure": "a calculated one, made by putting other elements into a structure from the Materials Project or the Crystallography Open Database and relaxing it with the learned potential PET-OMat"}, "ground_state": {"method": "r²SCAN", "program": "dft", "energy_above_hull_meV_per_atom": 31, "magnetic_order": "none"}, "notes_on_the_results": {"notes": ["The free electrons' plasma energy is 4.59 eV (4.6 across c and 4.5 along c). The mean ε₁ first rises through zero at 1.08 eV, but with an ε₂ of 34 that is too damped to count as a plasmon. The lowest zero that is sharp, or has little loss, is the plasmon at 11.63 eV.", "Up to 8 eV, the mean ε₂ of the transitions between bands has a local peak of 35 at 1.8 eV. It is already over 1 at 0.3 eV, the lowest energy that is looked at, so no onset is given. A clear window, in which it stays under 1 just above the plasmon, is looked for only where the plasmon lies under 5 eV.", "At 633 nm, by axis, ε is 5.7 + 28i across c and −11 + 35i along c. Depending on the polarisation, it reflects 57% across c and 68% along c, a contrast of 11 points.", "The absorption of a small sphere of it in water has no strong, clear peak between 0.5 and 5 eV, but rises to 37 μm² per μm³ by 5 eV. The sphere's plasmon needs ε₁ near −3.5 and a small ε₂.", "From 3.13 eV to 3.86 eV, ε₁ is negative for one polarisation and positive for another, and that is the widest of several such stretches. But to count as hyperbolic it has to be larger in size than ε₂ in both, and no such range is 0.05 eV wide. Within that stretch it comes nearest at 3.24 eV, where ε is −2.1 + 18i across c and 1.8 + 14i along c.", "The remaining notes are on the crystal's structure and ground state.", "Another structure of this formula, one from Alexandria in space group Fmmm, lies 22 meV per atom below the crystal."]}, "run_times": {"this_property": ["r²SCAN single point with independent-particle optics (6 atoms, 588 k-points, 147-point k-mesh for the optics, 98 bands, k·p interpolation between the k-points): 33 s on 4 vCPUs (AMD EPYC)."]}}